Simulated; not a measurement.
{"formula": "Ba2CePtO6", "space_group": "Fm-3m", "property": "relaxed structure and formation energy", "method": {"name": "r²SCAN", "program": "our DFT code", "known_error": "On oxides and halides in our tests, it missed measured formation enthalpies by 0.07 eV per atom and volumes by 1% on average."}, "notes": ["A learned potential took the relaxation's first steps, and DFT finished it. No distortion of lower symmetry was looked for, except any that an order of spins or orbitals brings, so the crystal may be unstable against one.", "The values with spin–orbit coupling rest on a further run, with no atom moved. All the others leave it out. In our tests on six compounds, our DFT code and VASP differed by 0.01 eV per atom on average in the coupling's effect on the formation energy.", "The hull is built from a list of measured and predicted phases of these elements, in the same method. Most of those were relaxed by a learned potential and then loosely by DFT, which in a few left the potential's cell as it was.", "In our tests the cohesive energies of 22 transition metals missed by 0.4 eV per atom on average, and a compound carries its elements' errors in proportion.", "The formation energy is relative to bcc Ba, fcc Ce, fcc Pt and O₂ molecules.", "Our list of phases has no other structure of this formula, so none was compared.", "In our tests on compounds of Rh, Ir, Pd, Pt or Au with oxygen or a halogen, the gap in r²SCAN was typically 30 to 50% narrower than HSE06's, which may itself be too wide.", "With spin–orbit coupling a gap in r²SCAN is usually too narrow, so it needn't be nearer the real one than the gap without."], "structure": {"cell": {"a": 8.437}, "sites": [["Ba", "8c", 0.25, 0.25, 0.25], ["Ce", "4a", 0, 0, 0], ["Pt", "4b", 0.5, 0.5, 0.5], ["O", "24e", 0.2615, 0, 0]], "relaxed_in": "r²SCAN", "before_relaxation": {"source": "a measured one from the Crystallography Open Database", "space_group": "Fm-3m", "cell": {"a": 8.409}, "sites": [["Ba", "8c", 0.25, 0.25, 0.25], ["Ce", "4a", 0, 0, 0], ["Pt", "4b", 0.5, 0.5, 0.5], ["O", "24e", 0.252, 0, 0]]}}, "values": {"formation_energy_eV_per_atom": -2.639, "energy_above_hull_meV_per_atom": 0, "cohesive_energy_eV_per_atom": 5.72, "band_gap_eV": 1.63, "gap_is_direct": true, "least_direct_gap_eV": 1.63, "density_g_per_cm3": 7.81, "volume_Å3_per_atom": 15.01, "magnetic_order": "none", "formation_energy_with_spin_orbit_eV_per_atom": -2.652, "band_gap_with_spin_orbit_eV": 1.38, "least_direct_gap_with_spin_orbit_eV": 1.38, "dimensions_of_bonding": 3, "is_polar": false, "nearest_neighbours_Å": {"Pt–O": 2.01, "Ce–O": 2.21, "Ba–O": 2.98}, "neighbours": {"Ba": "12 O at 2.98 Å [BaO₁₂ cuboctahedron]", "Ce": "6 O at 2.21 Å [CeO₆ octahedron]", "Pt": "6 O at 2.01 Å [PtO₆ octahedron]", "O": "1 Pt at 2.01 Å, 1 Ce at 2.21 Å and 4 Ba at 2.98 Å"}, "shortest_distances_of_other_pairs_Å": {"Ba–Ce": 3.65, "Ba–Pt": 3.65}, "lowest_mixture_of_other_formulas": [{"formula": "BaCeO3", "space_group": "Pnma", "share_of_atoms": 0.5, "formation_energy_eV_per_atom": -3.428, "structure_is_from": "the Materials Project"}, {"formula": "BaPtO3", "space_group": "P6_3cm", "share_of_atoms": 0.5, "formation_energy_eV_per_atom": -1.738, "structure_is_by_analogy": true}], "energy_above_that_mixture_meV_per_atom": -56}, "measured": ["Measured at an unlisted temperature: a = 8.409 Å (Ouchetto et al., Journal of Materials Science Letters, 1991; COD 1001469). The relaxed volume is 1.0% larger. In the measured cell, the relaxed fractional coordinates put every atom within 0.08 Å of its measured place. One Ce atom's 6 nearest O in the measured crystal lie at a mean of 2.12 Å, and in the relaxed one the same atoms lie at a mean of 2.21 Å. One Pt atom's 6 nearest O in the measured crystal lie at a mean of 2.09 Å, and in the relaxed one the same atoms lie at a mean of 2.01 Å. Either the calculation or the measurement may be at fault, since published coordinates are often much less sure than the cell.", "Measured: volume 14.86 Å³/atom (diffraction)."], "notes_on_the_results": {"notes": ["Through its 12 O, Ba shares faces with 6 Ba, 4 Ce and 4 Pt, and corners with 12 Ba. Through its 6 O, Ce shares faces with 8 Ba, and corners with 6 Pt. Through its 6 O, Pt shares faces with 8 Ba, and corners with 6 Ce.", "The relaxed crystal is itself among the listed phases, one from the Materials Project, and the Materials Project or the COD lists a sample in its space group.", "No moments survive from a start with parallel spins.", "The band gap is direct, at X. The conduction bands are as low at L, to within 0.01 eV."]}, "run_times": {"relaxation_and_ground_state": ["Our DFT code, r²SCAN single point, 3 runs (10 atoms): from 5 s (4×4×4 k-mesh) to 10 s (4×4×4 k-mesh, spin-polarised) on 4 vCPUs (AMD EPYC), summing to 23 s.", "Our DFT code, r²SCAN relaxation (10 atoms, 4×4×4 k-mesh, 3 steps): 9 s on 4 vCPUs (AMD EPYC).", "Our DFT code, r²SCAN single point with band energies, 2 runs (10 atoms, 4×4×4 k-mesh): 6 s (bands at 21 k-points) and 7 s (bands at 34 k-points) on 4 vCPUs (AMD EPYC).", "Our DFT code, r²SCAN+SOC single point with band energies (10 atoms, 4×4×4 k-mesh, bands at 7 k-points): 31 s on 4 vCPUs (AMD EPYC).", "Our DFT code, r²SCAN+SOC single point with band energies (10 atoms, 4×4×4 k-mesh, with a search for the band edges over many further k-points): 24 s on 16 vCPUs (AMD EPYC).", "Together these used 11 vCPU-minutes."]}}